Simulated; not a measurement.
{"formula": "Mg2FeWO6", "space_group": "P1", "property": "refractive index and optical absorption", "method": {"name": "r²SCAN+U by independent particles, moved to HSE06's gap, without excitons, local fields, phonons or spin–orbit coupling", "program": "dft", "known_error": "We have no test on magnets, and in our tests on 54 other crystals with direct gaps over 1.2 eV, it missed the refractive index measured below the gap by 3% on average."}, "notes": ["In a magnet one shift for all transitions is crude, and those within an ion's own shell, which colour many such crystals, are missing. If p, d or f levels of W form a band edge, spin–orbit coupling mixes them, which can brighten a weak or forbidden transition, though not one that parity forbids, and can shrink the spread between polarisations.", "Spin–orbit coupling, which is left out, narrows the band gap by an estimated 0.09 eV, and may move the onsets by as much.", "The onsets share the error of HSE06's gap. In our tests on 44 magnetic insulators of 3d metals, HSE06 missed the measured gap, mostly an edge of absorption, by 0.7 eV on average, and was usually too wide.", "The remaining notes are on the crystal's structure and ground state.", "In our tests on oxides, the gap in r²SCAN with a U missed measured ones by 0.5 eV on average, and was about as often too wide as too narrow.", "r²SCAN+U can choose the wrong magnetic order, or give one to a crystal that really has none."], "caution": "The crystal's structure or ground state is in some doubt; see the notes after the results.", "values": {"refractive_index_at_long_wavelengths": 2.15, "electronic_permittivity": 4.62, "refractive_index_at_589_nm": 2.31, "refractive_index_at_589_nm_by_polarisation": {"at 38° from c": 2.21, "at 35° from a": 2.31, "at 51° from b": 2.4}, "birefringence_at_long_wavelengths": 0.076, "birefringence_at_589_nm": 0.193, "abbe_number": null, "onset_of_direct_absorption_at_1_per_μm_eV": 2.32, "onset_above_band_gap_eV": 0.07, "onset_of_direct_absorption_at_10_per_μm_eV": 3.72, "direct_absorption_at_589_nm_per_μm": 0, "efficiency_of_an_ideal_solar_cell_0.5_μm_thick_by_direct_absorption_percent": 13.4}, "structure": {"cell": {"a": 5.147, "b": 5.157, "c": 5.49, "alpha": 117.08, "beta": 91.11, "gamma": 119.55}, "sites": [["Mg", "1a", 0, 0, 0], ["Mg", "1a", 0.5005, 0.9989, 0.4988], ["Fe", "1a", 0.2173, 0.4319, 0.6424], ["W", "1a", 0.7028, 0.4068, 0.1113], ["O", "1a", 0.0721, 0.8627, 0.302], ["O", "1a", 0.3221, 0.9389, 0.8347], ["O", "1a", 0.4413, 0.5152, 0.3039], ["O", "1a", 0.6076, 0.5124, 0.8243], ["O", "1a", 0.8052, 0.2397, 0.313], ["O", "1a", 0.8954, 0.2208, 0.8297]], "relaxed_in": "r²SCAN+U (U = 2.5 eV on Fe and 3 eV on W)", "starting_structure": "a calculated one from the Alexandria database"}, "ground_state": {"method": "r²SCAN+U", "program": "dft", "energy_above_hull_meV_per_atom": 30, "magnetic_order": "antiferromagnetic"}, "notes_on_the_results": {"notes": ["Every transition is moved up by 0.42 eV, which makes the least direct gap 2.31 eV, as in HSE06. The band gap in HSE06 is 2.25 eV, and without phonons nothing is absorbed between the two.", "The transition across r²SCAN+U's least direct gap is weak: its Kane energy 2|p|²/m is 0.04 eV, as a mean over polarisations. No transition at that point up to 3.0 eV higher has a mean Kane energy of 1 eV.", "Some polarisation reaches 1 per μm at 2.31 eV, and at 2.43 eV all of them do, a spread of 0.11 eV. The first polarisation lies at 52° from c and the last at 39° from b, 87° apart.", "Up to 9 eV, the mean ε₂, smoothed by 0.1 eV, has peaks of 1.1 at 2.6 eV, 3.6 at 4.0 eV and 5.7 at 5.9 eV.", "The mean index rises by 0.0814 from 656 to 486 nm, for an Abbe number of 16.1, which doesn't count, since the crystal absorbs at or near those wavelengths.", "Sunlight (AM1.5G) offers 9.8 mA/cm² above the band gap of 2.25 eV, of which a film 500 nm thick on a mirror, with no reflection at its front, absorbs 7.5 by direct transitions. With only the radiative loss of a perfect absorber with that gap, a film's efficiency would be 13.4%.", "The remaining notes are on the crystal's structure and ground state.", "The lowest calculated mixture of competing phases rests on the fitted energy of Fe, with which that metal's compounds are usually off by 0.1 eV for each of its atoms, and seldom by over 0.3. Alloys and other metal-rich compounds of Fe are left out in r²SCAN+U, and one of them might lower the mixture."]}, "run_times": {"this_property": ["HSE06 single point with band energies, 2 runs (20 atoms, 32 k-points, bands at 1 k-point, spin-polarised): 76 s each on 16 vCPUs (AMD EPYC).", "PBEsol+U single point, 2 runs (20 atoms, 12 k-points, spin-polarised): 13 to 21 s each on 4 vCPUs (Intel Xeon).", "PBEsol+U search for the lowest filling of the orbitals (20 atoms, 12 k-points, spin-polarised, light settings): 71 s on 4 vCPUs (AMD EPYC).", "r²SCAN+U single point with independent-particle optics (20 atoms, 196 k-points, 157 bands, k·p interpolation between the k-points, spin-polarised): 3.0 min on 16 vCPUs (AMD EPYC).", "r²SCAN+U single point with independent-particle optics (20 atoms, 196 k-points, 1 k-point for the optics, 47 empty bands, spin-polarised): 3.6 min on 16 vCPUs (AMD EPYC).", "Together these used 2.6 vCPU-hours."]}}